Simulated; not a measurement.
{"formula": "CuVO3", "space_group": "R-3", "property": "electronic permittivity and Born charges", "method": {"name": "HSE06 perturbation theory, with the ions held, on the structure from r²SCAN", "program": "dft", "known_error": "In our tests of HSE06 on 19 crystals without moments, the electronic permittivity was typically 2% from the measured one, and at worst 35% too low."}, "notes": ["The indices and the reflectance, at normal incidence, hold well below the gap and above the vibrations, and the polarisability is by Clausius and Mossotti's relation. A single permittivity is a mean over directions, and the single index and the reflectance follow from the mean electronic permittivity. The principal indices are listed lowest first, and the birefringence is their spread.", "Tensors have x along a and y in the plane of a and b, and a Born tensor is that of the atom at its site's listed position, with a row for each direction of the field.", "The structure's stability wasn't tested in HSE06.", "The remaining notes are on the crystal's structure and ground state.", "r²SCAN puts Cu's and Ag's filled d levels too high, so such a compound's gap is typically 0.8 to 1.5 eV too narrow, and can close."], "caution": "Some of these results are doubtful; see the notes after them.", "values": {"electronic_permittivity": 11.6, "refractive_index": 3.4, "principal_refractive_indices": [3.038, 3.569, 3.569], "birefringence": 0.53, "reflectance_below_the_gap": 0.298, "electronic_polarisability_Å3_per_formula_unit": 9.17, "electronic_permittivity_tensor": [[12.7, 0, 0], [0, 12.7, 0], [0, 0, 9.23]], "born_charges_e": [{"site": "Cu", "mean": 0.82, "tensor": [[0.76, 0.17, 0], [-0.17, 0.76, 0], [0, 0, 0.93]]}, {"site": "V", "mean": 5.89, "tensor": [[7.44, 0.44, 0], [-0.44, 7.44, 0], [0, 0, 2.8]]}, {"site": "O", "mean": -2.24, "tensor": [[-4.05, -1.39, 0.27], [-0.98, -1.41, -0.19], [-0.19, -0.37, -1.24]]}]}, "structure": {"cell": {"a": 4.929, "c": 14.057}, "sites": [["Cu", "6c", 0, 0, 0.1415], ["V", "6c", 0, 0, 0.3552], ["O", "18f", 0.0078, 0.37, 0.9237]], "relaxed_in": "r²SCAN", "starting_structure": "a calculated one from the Materials Project"}, "ground_state": {"method": "r²SCAN", "program": "dft", "energy_above_hull_meV_per_atom": 0, "magnetic_order": "none"}, "notes_on_the_results": {"notes": ["Where the gap without exact exchange is narrow or closed, as it is here, HSE06's electronic permittivity can be far off."]}, "run_times": {"this_property": ["HSE06 single point (10 atoms, 98 k-points): 54 s on 16 vCPUs (Intel Xeon).", "HSE06 DFPT permittivity and Born charges with their ground state (10 atoms, 98 k-points): 12 min on 16 vCPUs (AMD EPYC).", "Together these used 3.4 vCPU-hours."]}}